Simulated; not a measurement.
{"series": "Ru(PF3)3*, on the clean faces of conductors", "what_changes": "the face", "about": "These values are gathered from the members' own records, and the series may have further members that aren't given here. A pair of members is compared in the methods that have both. The methods disagree on it if two put it in opposite orders, each by more than any stated margin, and it's otherwise too close to tell if one is within that margin. Signs are counted likewise. A percentage is null where the mean size is within the margin. Agreement between methods doesn't show that they're right.", "quantities": [{"quantity": "the energy of Ru(solid) + 9 HF(g) + 3 PH3(g) → Ru(PF3)3* + 9 H2(g), in eV", "methods_and_checks": ["Plane-wave PAW DFT. rev-vdW-DF2 made the structures and vibrations, from starts that learned potentials proposed, and r²SCAN+rVV10, optB88-vdW and RPBE are single points on those structures. optB88-vdW is close kin to rev-vdW-DF2, so their agreement shows little, and RPBE has no dispersion, so it binds large fragments too weakly. A star marks what is adsorbed. Each fragment is alone in its cell on a clean face, where a film that grows is crowded and rough. Energies are electronic, with no zero-point energy unless they say so. Against 9 binding energies of H, O and small molecules on Ru, Rh and Ir, derived from measurements, the mean absolute error was 0.33 eV (29% of the mean size) in rev-vdW-DF2, 0.49 (43%) in r²SCAN+rVV10, 0.33 (29%) in optB88-vdW and 0.29 (25%) in RPBE. In rev-vdW-DF2, all of them were too strong. RPBE's error is mostly that of NH₃ and two alkanes, which it binds too weakly or not at all. In rev-vdW-DF2, 7 differences between them of over 0.2 eV (0.61 on average) were 25% off, and 100% had the right sign. So rev-vdW-DF2 missed our pass mark (0.2 eV and 25%, with differences under 50% off and 85% right in sign). Trends between faces are barely tested. No measured case had a halogen, a precursor or a large ligand, or was on Mo or a compound. In all 26 whole reactions that were checked against tabulated enthalpies (of metal halides, carbonyls and RuO₄), all four methods put the way from the gaseous precursor to the film too far uphill, by a mean 1.6 to 1.9 eV a molecule (47% to 57% of the mean size). Their spread doesn't show this error, and how it's shared among the steps is unknown."], "members": [{"member": "CsCl-type RuSi(110)", "rev-vdW-DF2": -7.5, "r²SCAN+rVV10": -8.6, "optB88-vdW": -8.0, "RPBE": -4.81}, {"member": "Ru(0001)", "note": "In DFT 1 of its 4 starts didn't stay whole, and the lowest of those became Ru(PF2)(PF3)2* + F*, so this minimum may be a high and short-lived one, whose energy is no guide to how strongly the face binds it.", "rev-vdW-DF2": -7.51, "r²SCAN+rVV10": -8.64, "optB88-vdW": -8.04, "RPBE": -4.8}, {"member": "RuAl(100)", "note": "In DFT 1 of its 4 starts didn't stay whole, and the lowest of those became Ru(PF2)(PF3)2* + F*, so this minimum may be a high and short-lived one, whose energy is no guide to how strongly the face binds it.", "rev-vdW-DF2": -8.51, "r²SCAN+rVV10": -9.27, "optB88-vdW": -9.02, "RPBE": -6.12}, {"member": "RuAl(110)", "rev-vdW-DF2": -7.43, "r²SCAN+rVV10": -8.55, "optB88-vdW": -7.92, "RPBE": -4.7}], "agreement": {"margin": 0.05, "all methods but RPBE": {"on_each_member's_sign": {"agree": 4, "disagree": 0}, "on_each_pair's_order": {"agree": 4, "disagree": 0, "too_close_to_tell": 2}}, "all methods": {"on_each_member's_sign": {"agree": 4, "disagree": 0}, "on_each_pair's_order": {"agree": 4, "disagree": 0, "too_close_to_tell": 2}}, "r²SCAN+rVV10 against rev-vdW-DF2": {"on_each_member's_sign": {"agree": 4, "disagree": 0}, "on_each_pair's_order": {"agree": 4, "disagree": 0, "too_close_to_tell": 2}, "mean_difference": -1.03, "mean_absolute_difference_as_percent_of_the_mean_size": 13.3, "mean_absolute_difference_in_changes_between_members_as_percent_of_their_mean_size": 34.8}, "optB88-vdW against rev-vdW-DF2": {"on_each_member's_sign": {"agree": 4, "disagree": 0}, "on_each_pair's_order": {"agree": 5, "disagree": 0, "too_close_to_tell": 1}, "mean_difference": -0.507, "mean_absolute_difference_as_percent_of_the_mean_size": 6.6, "mean_absolute_difference_in_changes_between_members_as_percent_of_their_mean_size": 4.0}, "RPBE against rev-vdW-DF2": {"on_each_member's_sign": {"agree": 4, "disagree": 0}, "on_each_pair's_order": {"agree": 5, "disagree": 0, "too_close_to_tell": 1}, "mean_difference": 2.63, "mean_absolute_difference_as_percent_of_the_mean_size": 34.0, "mean_absolute_difference_in_changes_between_members_as_percent_of_their_mean_size": 32.0}}}]}